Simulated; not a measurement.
{"formula": "YAgZn4", "space_group": "F-43m", "property": "Bader charges", "method": {"name": "r²SCAN, with Bader's analysis of the density", "program": "our DFT code", "known_error": "In our tests on over 100 crystals, our DFT code's and VASP's mean charges of an element differed by 0.01 e in the median, and by about 0.3 e at most, in perchlorates, where our DFT code's match a calculation with all the electrons."}, "notes": ["A Bader charge is not an oxidation state: in a salt it's usually smaller, and in an alloy it also counts how the atoms share the space.", "Our own script averages the atoms' charges, and gives any maximum of the density on a bond between two like atoms of a non-metal or metalloid to those atoms.", "Electrons between the atoms, as in an electride, count as an atom's unless the density has a maximum there."], "structure": {"cell": {"a": 7.431}, "sites": [["Y", "4a", 0, 0, 0], ["Ag", "4c", 0.25, 0.25, 0.25], ["Zn", "16e", 0.6252, 0.6252, 0.6252]], "relaxed_in": "r²SCAN", "starting_structure": "a calculated one from the Alexandria database"}, "values": {"mean_charges_e": {"Y": 1.6, "Ag": -0.36, "Zn": -0.31}, "mean_basin_volumes_Å3": {"Y": 15.7, "Ag": 21.0, "Zn": 16.5}}, "ground_state": {"method": "r²SCAN", "program": "our DFT code", "energy_above_hull_meV_per_atom": 112, "magnetic_order": "none"}, "run_times": {"this_property": ["Our DFT code, r²SCAN single point with Bader charges (6 atoms, 1,024 k-points): 16 s on 4 vCPUs (Intel Xeon)."]}}